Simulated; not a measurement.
{"property": "formation energy and charge levels of a defect in a 2D semiconductor or insulator", "host": "monolayer GaS (GaSe type)", "formula": "GaS", "defect": "a vacancy on a site of Ga beside an adatom of H", "symbol": "v_Ga–H_ad", "series": ["Atoms on a site of Ga, beside an adatom of H, in monolayer GaS, with what is put in changing", "Monolayers with a vacancy on the site of a cation beside H as an adatom, with the host changing"], "method": "Plane-wave PAW DFT in our DFT code, on a free-standing monolayer that repeats only in its plane, with no symmetry and no vibrations. r²SCAN+rVV10 made 108 rough relaxations in a cell of 48 sites at one k-point, from different sites, remade bonds, random moves and net spins, and from the lowest neutral shapes among 120 relaxations in a learned potential. The search had no starts from the learned potential PET-MAD. In 3,051 other cases its starts gave a neutral form over 0.1 eV (4% of a typical gap) below the other first starts' in 1.0%, and such a form of another defect in 2.4%. That test covered only neutral states. r²SCAN+rVV10 relaxed the lowest few at each charge in the main cell of 144 sites at Γ, and HSE06, which has no dispersion here, relaxed the lowest few of those, and each charge's shape at the next. r²SCAN+rVV10 also tried HSE06's lowest. rev-vdW-DF2 relaxed only r²SCAN+rVV10's lowest, or failing that HSE06's. Each of these three functionals has its own lattice, which is held. Forces were brought under 0.025 eV/Å. The charges from −2 to +2 were tried. The screened hybrid is a single point on HSE06's structure. It is r²SCAN with a share of exact exchange that follows the sheet's calculated screening, from 15% at short range to 100% at long range. Spin–orbit coupling is only in the values that name it, which are single points with any moment along the normal. Each listed charge's lowest state in the main cell was tested by our DFT code's search for lower electronic states. A charged cell is corrected to a lone defect by our own form of the dielectric-slab correction (after Komsa and others, Phys. Rev. X 4, 031044), with r²SCAN+rVV10's static polarisabilities and the far atoms' potentials. The large cell has 256 sites.", "lab_check_and_known_error": "This kind missed its lab check for levels, sites and ionisation energies, and passed it for the type of doping. The levels were measured by tunnelling in Mo and W dichalcogenides on substrates, while these sheets are free, and are themselves uncertain by 0.1 to 0.35 eV. With spin–orbit shifts added, HSE06's one-electron levels missed 21 measured depths by 0.30 eV on average (14% of the gap, against a mark of 10%), mostly by being shallower, and ordered 87% of clearly different pairs rightly. Its charge transition levels missed 12 by 0.29 eV (15%), the screened hybrid's by 0.27 (14%), and both ordered only 55% rightly. HSE06 had the measured type of doping in 24 of 26 cases, and the site, shape or spin in 10 of 14, some of them measured on thicker crystals, and two hosts' ionisation energies missed by 3% on average. Before doubtful measurements were set aside those were 25 of 29, 10 of 15 and, for three hosts, 6%. No formation energy was checked against a measurement. In r²SCAN+rVV10, and mostly in Mo and W dichalcogenides, a cell about twice as large moved formation energies and levels by 0.02 eV on average (under 1% of the mean energy or gap), though a shallow carrier's can move by 0.2. In that functional VASP repeated 49 formation energies to 0.02 eV on average (0.7% of their mean size), and 99 levels to under 0.01 eV (0.3% of the gap). In 59 cases from across this kind, a search with three times the starts found an HSE06 state that was over 0.1 eV lower (4% of a typical gap) at 10 of 195 charges, by up to 0.85 eV, though at none in a Mo or W dichalcogenide.", "definitions": "A defect counts as named while its guests stay near their sites and no other atom leaves its own by most of a bond. Other defects of the same atoms, such as swaps, weren't searched in full. Charge transition levels are thermodynamic, between the lowest shapes and spins found at each charge, and include the weakly screened energy of charging a sheet in vacuum. Of the band gaps, only the screened hybrid's and G₀W₀'s have that energy too, so a level just beyond another method's edge (a negative depth) can be inside a free sheet's gap. The screened hybrid's depths can be a few tenths of an eV too large, as its gap is mostly wider than G₀W₀'s and lacks spin–orbit coupling. A substrate or a dielectric would narrow the gap, and make donors and acceptors shallower. A carrier spreads over the cell if its mean weight on the outer half of the atoms is over 60% of that on all. A charge that is only such a carrier isn't counted, and a method that doesn't hold a charge has no value for its levels. A defect that is positive at mid-gap acts as a donor, and one that is negative as an acceptor, while a neutral one may still be a deep trap. There two charges are given where a level lies within 0.1 eV, and a neutral defect's spread carrier counts as given up. The screening length is 2π times the in-plane polarisability. One-electron levels are Kohn–Sham eigenvalues above that method's valence band, aligned by the far atoms with no charge correction. They're among the ten bands on either side of the last filled one, less those that spread over the cell. Without spin or spin–orbit coupling each holds two electrons. HSE06's solid reservoirs have r²SCAN+rVV10's cells, which are scaled to its own minimum unless they hold layers, chains or molecules. In a limit that is rich in one of the host's elements, the monolayer sets the other's, and no further compound is considered. A method in which the monolayer is unstable against its elements has no such limits. Heights count from the bent sheet, and nearest atoms are in Å from the defect's middle, with z along the normal. Moments are Hirshfeld's. A small v is a vacancy.", "notes": ["In HSE06 and r²SCAN+rVV10 neutral v_Ga–H_ad is metastable, since the same atoms are lower as another defect, which is described at the end. No barrier between them was calculated, and no other neutral value is of that form.", "v_Ga–H_ad(+2) bends or strains the whole cell, so its energy depends on the cell's size.", "v_Ga–H_ad(-2) fits the model of its charge poorly, so its correction is less sure.", "In HSE06 and the screened hybrid the charge +2 is stable over less than 0.15 eV, which is within the method's error.", "In HSE06 the charge +1 is stable over less than 0.15 eV, which is within the method's error."], "host_values": {"lattice_constants_Å": {"HSE06": [3.598], "r²SCAN+rVV10": [3.577], "rev-vdW-DF2": [3.61]}, "bonds_in_HSE06_Å": {"Ga–S": [2.33], "Ga–Ga": [2.46]}, "band_gap_eV": {"HSE06": 3.24, "screened hybrid": 4.29, "r²SCAN+rVV10": 2.81, "rev-vdW-DF2": 2.43, "r²SCAN+rVV10 with spin–orbit coupling": 2.8, "G₀W₀ from r²SCAN, on HSE06's structure": 4.25}, "valence_band_from_the_vacuum_eV": {"HSE06": -6.78, "screened hybrid": -7.34, "r²SCAN+rVV10": -6.49, "rev-vdW-DF2": -6.45, "r²SCAN+rVV10 with spin–orbit coupling": -6.49}, "static_screening_length_in_r²SCAN+rVV10_Å": 32.8, "carriers_trapped_by_the_perfect_sheet": {"about": "In the same cells and methods, the sheet with no defect was searched for a pair of holes or of electrons that traps itself, from joined atoms and broken bonds, and in HSE06 for a single carrier, from a few distortions. A positive depth means that they are lower trapped than in the band, and a negative one that the state is metastable. No barrier to trapping was calculated, and none of this was checked against a measurement.", "states": [{"carriers": "two electrons", "structure_in_HSE06": "Of the host's atoms, these have drawn together: Ga–Ga from 4.36 to 2.71 Å. Of the host's atoms, these have drawn apart: Ga–S from 2.33 to 3.26 Å and Ga–S from 2.33 to 3.27 Å.", "transition": "(0/-2)", "below_the_conduction_band_eV": {"HSE06": -0.64, "screened hybrid": -0.13, "r²SCAN+rVV10": -0.77}}, {"carriers": "a hole", "structure_in_HSE06": "No bond is made or broken. The largest moment is 0.12 μB, on Ga.", "transition": "(+1/0)", "above_the_valence_band_eV": {"HSE06": -0.27, "screened hybrid": 0.25}}, {"carriers": "two holes", "structure_in_HSE06": "Of the host's atoms, these have drawn apart: Ga–Ga from 2.46 to 4.32 Å.", "transition": "(+2/0)", "above_the_valence_band_eV": {"HSE06": -0.43, "screened hybrid": 0.01, "r²SCAN+rVV10": -0.83}}]}, "formation_energy_eV_per_formula_unit": {"HSE06": -1.55, "r²SCAN+rVV10": -1.46, "rev-vdW-DF2": -1.28}}, "formation_energy_when_neutral_eV": {"caution": "Some of these results are doubtful; see the notes after them.", "from H₂ gas and solid Ga (Cmce)": {"HSE06": 2.37, "r²SCAN+rVV10": 2.39, "rev-vdW-DF2": 2.18, "r²SCAN+rVV10 in the large cell": 2.41}, "on the two limits": "They are lower bounds, since a guest's own compounds with the host's elements may form first, which can raise them by several eV.", "Ga-rich, with H from H₂ gas": {"HSE06": 2.37, "r²SCAN+rVV10": 2.39, "rev-vdW-DF2": 2.18}, "S-rich, with H from H₂ gas": {"HSE06": 0.82, "r²SCAN+rVV10": 0.93, "rev-vdW-DF2": 0.9}, "notes_on_the_results": {"caution": ["At the charge 0 the same atoms were 0.1 eV lower as another defect, in HSE06, which isn't counted."]}}, "energy_to_part_it_into_its_two_neutral_defects_eV": {"HSE06": 3.13, "r²SCAN+rVV10": 2.97, "rev-vdW-DF2": 2.71}, "charge_with_the_Fermi_level_at_mid_gap": {"HSE06": "0", "screened hybrid": "0", "r²SCAN+rVV10": "0", "rev-vdW-DF2": "0"}, "charges_stable_within_the_gap": {"HSE06": [2, 1, 0, -1, -2], "screened hybrid": [2, 1, 0, -1, -2]}, "charge_transition_levels": [{"transition": "(+2/+1)", "caution": "Some of these results are doubtful; see the notes after them.", "from_the_vacuum_eV": {"HSE06": -6.72, "screened hybrid": -6.93, "r²SCAN+rVV10": -6.98, "rev-vdW-DF2": -7.04, "r²SCAN+rVV10 with spin–orbit coupling": -6.99, "r²SCAN+rVV10 in the large cell": -7.02}, "above_the_valence_band_eV": {"HSE06": 0.05, "screened hybrid": 0.4, "r²SCAN+rVV10": -0.49, "rev-vdW-DF2": -0.59, "r²SCAN+rVV10 with spin–orbit coupling": -0.5, "r²SCAN+rVV10 in the large cell": -0.52}, "below_the_conduction_band_eV": {"HSE06": 3.19, "screened hybrid": 3.89, "r²SCAN+rVV10": 3.3, "rev-vdW-DF2": 3.02, "r²SCAN+rVV10 with spin–orbit coupling": 3.3, "r²SCAN+rVV10 in the large cell": 3.33}, "notes_on_the_results": {"caution": ["In the screened hybrid the perfect sheet's own level for trapped holes is deeper than this one or within 0.2 eV of it, so in this step the defect holds them little better, if at all."]}}, {"transition": "(+1/0)", "caution": "Some of these results are doubtful; see the notes after them.", "from_the_vacuum_eV": {"HSE06": -6.68, "screened hybrid": -6.72, "r²SCAN+rVV10": -6.61, "rev-vdW-DF2": -6.6, "r²SCAN+rVV10 with spin–orbit coupling": -6.6, "r²SCAN+rVV10 in the large cell": -6.61}, "above_the_valence_band_eV": {"HSE06": 0.1, "screened hybrid": 0.62, "r²SCAN+rVV10": -0.11, "rev-vdW-DF2": -0.16, "r²SCAN+rVV10 with spin–orbit coupling": -0.11, "r²SCAN+rVV10 in the large cell": -0.12}, "below_the_conduction_band_eV": {"HSE06": 3.14, "screened hybrid": 3.67, "r²SCAN+rVV10": 2.92, "rev-vdW-DF2": 2.59, "r²SCAN+rVV10 with spin–orbit coupling": 2.92, "r²SCAN+rVV10 in the large cell": 2.92}, "notes_on_the_results": {"caution": ["At the charge 0 the same atoms were 0.1 eV lower as another defect, in HSE06, which isn't counted."]}}, {"transition": "(0/-1)", "caution": "Some of these results are doubtful; see the notes after them.", "from_the_vacuum_eV": {"HSE06": -4.22, "screened hybrid": -4.37, "r²SCAN+rVV10": -4.28, "rev-vdW-DF2": -4.42, "r²SCAN+rVV10 with spin–orbit coupling": -4.28, "r²SCAN+rVV10 in the large cell": -4.29}, "above_the_valence_band_eV": {"HSE06": 2.55, "screened hybrid": 2.97, "r²SCAN+rVV10": 2.21, "rev-vdW-DF2": 2.02, "r²SCAN+rVV10 with spin–orbit coupling": 2.21, "r²SCAN+rVV10 in the large cell": 2.21}, "below_the_conduction_band_eV": {"HSE06": 0.69, "screened hybrid": 1.32, "r²SCAN+rVV10": 0.59, "rev-vdW-DF2": 0.41, "r²SCAN+rVV10 with spin–orbit coupling": 0.59, "r²SCAN+rVV10 in the large cell": 0.6}, "notes_on_the_results": {"caution": ["At the charge 0 the same atoms were 0.1 eV lower as another defect, in HSE06, which isn't counted."]}}, {"transition": "(-1/-2)", "caution": "Some of these results are doubtful; see the notes after them.", "from_the_vacuum_eV": {"HSE06": -3.79, "screened hybrid": -3.76, "r²SCAN+rVV10": -3.76, "rev-vdW-DF2": -4.08, "r²SCAN+rVV10 with spin–orbit coupling": -3.76, "r²SCAN+rVV10 in the large cell": -3.75}, "above_the_valence_band_eV": {"HSE06": 2.98, "screened hybrid": 3.58, "r²SCAN+rVV10": 2.74, "rev-vdW-DF2": 2.37, "r²SCAN+rVV10 with spin–orbit coupling": 2.73, "r²SCAN+rVV10 in the large cell": 2.74}, "below_the_conduction_band_eV": {"HSE06": 0.25, "screened hybrid": 0.72, "r²SCAN+rVV10": 0.07, "rev-vdW-DF2": 0.06, "r²SCAN+rVV10 with spin–orbit coupling": 0.07, "r²SCAN+rVV10 in the large cell": 0.06}, "notes_on_the_results": {"caution": ["At the charge -2 the same atoms were 0.8 eV lower as another defect, in r²SCAN+rVV10's rough search, which isn't counted."]}}], "agreement_of_the_methods": "HSE06, r²SCAN+rVV10 and rev-vdW-DF2 agree on the sign of the formation energy from the elements, and span 0.21 eV, or 9% of the largest. HSE06, screened hybrid, r²SCAN+rVV10 and rev-vdW-DF2 agree on its charge at mid-gap. From the vacuum, the 4 functionals' (+2/+1) levels span 0.32 eV, or 10% of HSE06's gap. From the vacuum, the 4 functionals' (+1/0) levels span 0.12 eV, or 4% of HSE06's gap. From the vacuum, the 4 functionals' (0/-1) levels span 0.20 eV, or 6% of HSE06's gap. From the vacuum, the 4 functionals' (-1/-2) levels span 0.32 eV, or 10% of HSE06's gap.", "states": [{"charge": 2, "method": "HSE06", "net_spin_μB": 0, "structure": "One S lies 1.13 Å inwards and 0.53 Å sideways from a site of S, with 3 Ga at 2.34, 2.36 and 2.43 Å. One Ga lies 0.88 Å outwards and 0.34 Å sideways from a site of Ga, with 3 S at 2.13, 2.21 and 2.29 Å. From it, that site's other neighbours are 1 Ga at 3.59 Å. One S lies 1.28 Å inwards and 0.54 Å sideways from a site of S, with 4 Ga at 2.29, 2.47, 2.53 and 2.55 Å. One H lies 1.12 Å beyond the sheet's outer plane of atoms, leaning from its nearest atom, with 1 S at 1.35 Å. A site of Ga is empty, and around it Ga–S is 4.26 and 4.56 Å, against 4.09 Å in the perfect sheet and S–S is 3.66 Å, against 3.60 Å in the perfect sheet. The sheet bends by 0.6 Å across the cell.", "Bader_charges_e": ["S -0.90", "Ga +1.29", "S -0.99", "H +0.06"], "one_electron_levels_in_the_gap_eV": {"HSE06": ["2.81: empty, 58% on Ga, 42% on S", "2.87: empty, 64% on Ga, 36% on S", "3.03: empty, 60% on Ga, 40% on S", "3.20: empty, 55% on Ga, 45% on S"], "r²SCAN+rVV10 with spin–orbit coupling": ["2.32 (×2): empty", "2.36 (×2): empty", "2.56 (×2): empty", "2.69 (×2): empty"]}, "charge_correction_eV": 3.17, "nearest_atoms": ["S 1.20 0.76 -1.08", "Ga -2.41 -1.13 -2.23", "S -2.48 0.75 -0.91", "H 3.81 -2.15 -3.55", "S 3.10 -1.84 -2.45", "S -0.54 -1.95 -2.82", "S -4.45 -1.91 -2.53", "Ga 1.22 -0.28 1.04", "Ga -0.50 2.27 -0.55", "Ga 3.07 2.28 -0.83", "Ga -2.48 -0.38 1.28", "Ga -4.46 2.36 -0.82", "Ga 4.90 -0.78 -1.29", "Ga 3.01 -4.01 -1.51", "S 6.65 -1.83 -2.37", "S 4.85 -5.02 -2.46", "S -0.63 4.09 -1.96", "S -0.60 -1.60 1.50", "Ga -0.66 -3.98 -1.73", "S 2.89 4.25 -2.05", "S -4.16 4.27 -2.07", "Ga -4.27 -4.06 -1.49", "S -5.99 1.35 -2.21", "S 4.71 1.35 -2.20", "Ga -4.36 2.46 1.63"], "next_states_found": [{"higher_by_eV": {"HSE06": 0.07}, "net_spin_μB": 0, "structure": "One S lies 1.03 Å inwards and 0.49 Å sideways from a site of S, with 3 Ga at 2.34, 2.37 and 2.41 Å. One S lies 1.23 Å inwards and 0.36 Å sideways from a site of S, with 3 Ga at 2.19, 2.36 and 2.57 Å. One H lies 1.12 Å beyond the sheet's outer plane of atoms, leaning from its nearest atom, with 1 S at 1.35 Å. A site of Ga is empty, and around it Ga–S is 4.22 and 4.36 Å, against 4.09 Å in the perfect sheet and S–S is 3.62 Å, against 3.60 Å in the perfect sheet. Of the host's atoms, these have drawn apart: Ga–Ga from 2.46 to 4.22 Å. The sheet bends by 0.4 Å across the cell."}]}, {"charge": 1, "method": "HSE06", "net_spin_μB": 1, "structure": "One S lies 1.10 Å inwards and 0.55 Å sideways from a site of S, with 3 Ga at 2.38 and 2.41 (×2) Å. One H lies 1.08 Å beyond the sheet's outer plane of atoms, leaning from its nearest atom, with 1 S at 1.35 Å. A site of Ga is empty, and around it Ga–S is 4.01 and 4.21 Å, against 4.09 Å in the perfect sheet and S–S is 3.70 Å, against 3.60 Å in the perfect sheet. The two sites are 2.34 Å apart. The sheet bends by 0.3 Å across the cell.", "largest_moments_μB": ["Ga 0.22", "Ga 0.15", "S 0.11", "S 0.10", "S 0.10", "S 0.09", "S 0.08"], "Bader_charges_e": ["S -0.90", "H +0.05"], "one_electron_levels_in_the_gap_eV": {"HSE06": ["0.04: up, filled, 64% on S, 36% on Ga", "0.98: down, empty, 55% on S, 45% on Ga"], "r²SCAN+rVV10 with spin–orbit coupling": ["0.25: empty", "2.70 (×2): empty"]}, "charge_correction_eV": 0.8, "nearest_atoms": ["S -0.64 0.99 -1.17", "H 2.01 -1.99 -3.50", "S 1.25 -1.60 -2.47", "Ga -0.67 -0.07 0.95", "S -2.45 -1.60 -2.30", "Ga 1.19 2.53 -0.89", "Ga -2.47 2.53 -0.88", "Ga 1.13 -3.75 -1.45", "Ga 3.04 -0.52 -1.31", "S 4.80 -1.57 -2.38", "S 2.98 -4.75 -2.43", "S -2.41 4.51 -2.12", "S 1.06 4.52 -2.11", "S -4.22 1.58 -2.12", "S 2.87 1.60 -2.24", "S -2.37 -1.45 1.77", "Ga -4.25 -0.63 -1.51", "S 0.99 -1.42 1.84"], "next_states_found": [{"higher_by_eV": {"HSE06": 0.7}, "net_spin_μB": 1, "structure": "One S lies 1.14 Å inwards and 0.54 Å sideways from a site of S, with 3 Ga at 2.36 (×2) and 2.41 Å. One Ga lies 1.65 Å outwards and 0.05 Å sideways from a site of Ga, with 3 S at 2.22, 2.35 and 2.56 Å. From it, that site's other neighbours are 1 Ga at 4.17 Å. One S lies 1.23 Å inwards and 0.54 Å sideways from a site of S, with 4 Ga at 2.40, 2.43, 2.45 and 2.56 Å. One H lies 1.10 Å beyond the sheet's outer plane of atoms, leaning from its nearest atom, with 1 S at 1.35 Å. A site of Ga is empty, and around it Ga–S is 4.27 and 4.62 Å, against 4.09 Å in the perfect sheet and S–S is 3.64 Å, against 3.60 Å in the perfect sheet. The sheet bends by 0.6 Å across the cell."}]}, {"charge": 0, "method": "HSE06", "net_spin_μB": 0, "structure": "One S lies 1.12 Å inwards and 0.58 Å sideways from a site of S, with 3 Ga at 2.40 (×2) and 2.43 Å. One H lies 1.05 Å beyond the sheet's outer plane of atoms, leaning from its nearest atom, with 1 S at 1.35 Å. A site of Ga is empty, and around it Ga–S is 4.09 and 4.25 Å, against 4.09 Å in the perfect sheet and S–S is 3.77 Å, against 3.60 Å in the perfect sheet. The two sites are 2.34 Å apart. The sheet bends by 0.3 Å across the cell.", "Bader_charges_e": ["S -0.90", "H +0.03"], "one_electron_levels_in_the_gap_eV": {"HSE06": ["0.27: filled, 70% on S, 30% on Ga"], "r²SCAN+rVV10 with spin–orbit coupling": ["0.07 (×2): filled", "0.31 (×2): filled", "2.76 (×2): empty"]}, "nearest_atoms": ["S -0.66 0.98 -1.15", "H 2.04 -2.02 -3.47", "S 1.24 -1.58 -2.48", "Ga -0.73 -0.10 0.99", "Ga 1.15 2.52 -0.89", "S -2.53 -1.56 -2.39", "Ga -2.54 2.49 -0.91", "Ga 1.10 -3.72 -1.44", "Ga 3.02 -0.50 -1.31", "S 4.78 -1.55 -2.37", "S 2.96 -4.72 -2.42", "S -2.42 4.52 -2.11", "S 1.05 4.53 -2.11", "S -4.22 1.59 -2.24", "S 2.85 1.61 -2.23", "Ga -4.27 -0.59 -1.37", "Ga -2.54 -3.59 -1.48"], "next_states_found": [{"higher_by_eV": {"HSE06": 0.23}, "net_spin_μB": 0, "structure": "One H lies 1.08 Å beyond the sheet's outer plane of atoms, leaning from its nearest atom, with 1 S at 1.35 Å. A site of Ga is empty, and around it Ga–S is 2.61 (×2) and 3.91 Å, against 4.09 Å in the perfect sheet and S–S is 3.07 and 3.56 (×2) Å, against 3.60 Å in the perfect sheet. Of the host's atoms, these have drawn together: Ga–S from 4.09 to 2.61 Å (×2). The sheet bends by 0.2 Å across the cell."}, {"higher_by_eV": {"HSE06": 0.32}, "net_spin_μB": 0, "structure": "One H lies 1.09 Å beyond the sheet's outer plane of atoms, leaning from its nearest atom, with 1 S at 1.35 Å. A site of Ga is empty, and around it Ga–S is 4.57 (×2) and 4.88 Å, against 4.09 Å in the perfect sheet and S–S is 3.45 and 3.55 (×2) Å, against 3.60 Å in the perfect sheet."}]}, {"charge": -1, "method": "HSE06", "net_spin_μB": 1, "structure": "One H lies 1.03 Å beyond the sheet's outer plane of atoms, leaning from its nearest atom, with 1 S at 1.35 Å. A site of Ga is empty, and around it Ga–S is 4.00 (×2) and 4.11 Å, against 4.09 Å in the perfect sheet and S–S is 3.55 and 3.59 (×2) Å, against 3.60 Å in the perfect sheet.", "largest_moments_μB": ["Ga 0.49", "S 0.12", "S 0.11", "S 0.11"], "Bader_charges_e": ["H +0.02"], "one_electron_levels_in_the_gap_eV": {"HSE06": ["0.04: up, filled, 72% on S, 28% on Ga", "0.20: up, filled, 61% on S, 39% on Ga", "0.34: up, filled, 73% on S, 27% on Ga", "1.03: up, filled, 54% on S, 45% on Ga", "0.06: down, filled, 70% on S, 30% on Ga", "0.27: down, filled, 64% on S, 35% on Ga", "0.39: down, filled, 75% on S, 25% on Ga", "2.66: down, empty, 54% on Ga, 46% on S"], "r²SCAN+rVV10 with spin–orbit coupling": ["0.10 (×2): filled", "0.19: filled", "0.27: filled", "0.41: filled", "0.46: filled", "1.02: filled", "2.13: empty"]}, "charge_correction_eV": 0.75, "nearest_atoms": ["H 1.31 -0.76 -3.33", "S 0.52 -0.30 -2.34", "S -3.07 -0.28 -2.26", "S -1.29 2.80 -2.27", "Ga -1.32 0.77 1.18", "Ga 0.46 -2.39 -1.22", "Ga 2.31 0.80 -1.22", "S 2.29 -3.41 -2.28", "S 4.10 -0.28 -2.28", "Ga -4.82 0.71 -1.30", "Ga -3.02 3.83 -1.31", "Ga -3.15 -2.27 -1.29", "Ga 0.40 3.86 -1.29"], "next_states_found": [{"higher_by_eV": {"HSE06": 0.84}, "net_spin_μB": 1, "structure": "One S lies 1.16 Å inwards and 0.60 Å sideways from a site of S, with 3 Ga at 2.39 (×2) and 2.42 Å. One H lies 1.23 Å beyond the sheet's outer plane of atoms, leaning from its nearest atom, with 1 S at 1.34 Å. A site of Ga is empty, and around it Ga–S is 4.23 and 4.63 Å, against 4.09 Å in the perfect sheet and S–S is 3.72 Å, against 3.60 Å in the perfect sheet. The two sites are 2.33 Å apart. The sheet bends by 0.4 Å across the cell."}]}, {"charge": -2, "method": "HSE06", "net_spin_μB": 0, "structure": "One H lies 1.02 Å beyond the sheet's outer plane of atoms, leaning from its nearest atom, with 1 S at 1.35 Å. A site of Ga is empty, and around it Ga–S is 3.59 and 3.82 (×2) Å, against 4.09 Å in the perfect sheet and S–S is 3.66 (×2) and 3.70 Å, against 3.60 Å in the perfect sheet.", "Bader_charges_e": ["H +0.00"], "one_electron_levels_in_the_gap_eV": {"HSE06": ["0.15: filled, 62% on S, 38% on Ga", "0.21: filled, 76% on S, 24% on Ga", "0.33: filled, 60% on S, 40% on Ga", "0.51: filled, 73% on S, 27% on Ga", "1.13: filled, 57% on S, 42% on Ga"], "r²SCAN+rVV10 with spin–orbit coupling": ["0.15 (×2): filled", "0.28 (×2): filled", "0.33 (×2): filled", "0.60 (×2): filled", "1.18 (×2): filled"]}, "charge_correction_eV": 3.1, "nearest_atoms": ["H -1.31 -0.76 3.29", "S -0.51 -0.30 2.31", "Ga 1.19 0.69 -0.70", "S 1.30 2.89 2.41", "S 3.15 -0.32 2.41", "Ga -0.46 -2.35 1.13", "Ga -2.26 0.78 1.13", "S -2.28 -3.39 2.23", "S -4.08 -0.27 2.23", "Ga 4.81 0.70 1.32", "Ga 3.01 3.82 1.32", "Ga -0.37 3.84 1.28", "Ga 3.14 -2.24 1.28"]}], "lowest_neutral_shapes_of_the_search": [{"method": "r²SCAN+rVV10, roughly, in the small cell", "above_the_lowest_eV": 0.0, "net_spin_μB": 0, "structure": "One S lies 1.09 Å inwards and 0.58 Å sideways from a site of S, with 3 Ga at 2.40 (×2) and 2.41 Å. One H lies 1.03 Å beyond the sheet's outer plane of atoms, leaning from its nearest atom, with 1 S at 1.35 Å. A site of Ga is empty, and around it Ga–S is 4.00 and 4.19 Å, against 4.07 Å in the perfect sheet and S–S is 3.67 Å, against 3.58 Å in the perfect sheet. The two sites are 2.33 Å apart. The sheet bends by 0.1 Å across the cell."}, {"method": "r²SCAN+rVV10, roughly, in the small cell", "above_the_lowest_eV": 0.18, "net_spin_μB": 0, "structure": "One H lies 1.04 Å beyond the sheet's outer plane of atoms, leaning from its nearest atom, with 1 S at 1.35 Å. A site of Ga is empty, and around it Ga–S is 2.60, 2.65 and 3.84 Å, against 4.07 Å in the perfect sheet and S–S is 3.07 and 3.50 (×2) Å, against 3.58 Å in the perfect sheet. Of the host's atoms, these have drawn together: Ga–S from 4.07 to 2.60 Å."}, {"method": "r²SCAN+rVV10, roughly, in the small cell", "above_the_lowest_eV": 0.43, "net_spin_μB": 0, "structure": "One H lies 1.05 Å beyond the sheet's outer plane of atoms, leaning from its nearest atom, with 1 S at 1.35 Å. A site of Ga is empty, and around it Ga–S is 4.30, 4.32 and 4.73 Å, against 4.07 Å in the perfect sheet and S–S is 3.33 and 3.47 (×2) Å, against 3.58 Å in the perfect sheet."}], "the_same_neutral_atoms_as_another_defect": {"lower_by_eV": {"HSE06": 0.1, "r²SCAN+rVV10": 0.11}, "method": "HSE06", "net_spin_μB": 0, "structure": "One S lies 1.15 Å inwards and 0.56 Å sideways from a site of S, with 3 Ga at 2.41 (×2) and 2.43 Å. One H lies 0.80 Å outwards and 1.05 Å sideways from a site of Ga, with 1 S at 1.35 Å. From it, that site's other neighbours are 1 S at 2.78 Å and 1 Ga at 3.44 Å. The two sites are 2.34 Å apart. The sheet bends by 0.3 Å across the cell."}, "run_times": ["r²SCAN+rVV10 single point in our DFT code (48 atoms): 14 s on 4 vCPUs (AMD EPYC).", "r²SCAN+rVV10 rough relaxations of the search, up to eight in turn, in our DFT code, 16 runs (48 atoms): 89 to 1,127 s each on 4 vCPUs (AMD EPYC 9755).", "relaxations with a learned potential, and not DFT (48 atoms): 10 s on one shared H100.", "r²SCAN+rVV10 single point in our DFT code, 7 runs (144 atoms): 40 to 260 s each on 16 vCPUs (AMD EPYC, AMD EPYC 9755).", "r²SCAN+rVV10 relaxation in our DFT code, 8 runs (144 atoms): 190 to 512 s each on 16 vCPUs (AMD EPYC 9755).", "HSE06 single point in our DFT code (144 atoms): 17 s on one H200.", "HSE06 relaxation in our DFT code, 18 runs (144 atoms): 15 to 42 s each on one H100.", "r²SCAN+rVV10 search for a lower electronic state in our DFT code, 6 runs (144 atoms): 374 to 580 s each on 16 vCPUs (AMD EPYC 9755).", "HSE06 search for a lower electronic state in our DFT code, 7 runs (144 atoms): 44 to 61 s each on one H100.", "screened hybrid single point in our DFT code (144 atoms): 36 s on one H200.", "screened hybrid single point with a search for a lower electronic state in our DFT code, 5 runs (144 atoms): 61 to 142 s each on one H100.", "rev-vdW-DF2 single point in our DFT code (144 atoms): 67 s on 16 vCPUs (AMD EPYC).", "rev-vdW-DF2 relaxation with a search for a lower electronic state in our DFT code, 5 runs (144 atoms): 246 to 694 s each on 16 vCPUs (AMD EPYC 9755).", "r²SCAN+rVV10 spin–orbit single point in our DFT code (144 atoms): 14 s on one H200.", "r²SCAN+rVV10 spin–orbit single point with a search for a lower electronic state in our DFT code, 5 runs (144 atoms): 14 to 43 s each on one H100.", "r²SCAN+rVV10 single point in our DFT code (256 atoms): 13 s on one H200.", "r²SCAN+rVV10 relaxation in our DFT code, 5 runs (256 atoms): 20 to 33 s each on one H100."]}